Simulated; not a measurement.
{"formula": "YbPO4", "space_group": "I4_1/amd", "property": "a calculation that gave no result", "of": "the optical frequencies, with the atoms that move in each", "method": {"name": "lattice dynamics at Γ, starting from the crystal as relaxed in HSE06", "program": "our DFT code", "in_general": "The harmonic frequencies at the zone centre of the primitive cell are calculated in the ground state's own method and magnetic order, for a metal or an insulator. They leave out the longitudinal shift, anharmonicity and the rest of the zone, so they can't show that a crystal is stable. Against 15 or more crystals' measurements, r²SCAN's and HSE06's highest frequency was typically 2 or 3% off, more if soft. Our DFT code gives the force constants, or VASP the forces on displaced atoms, from which our own scripts take them. The scripts impose the crystal's symmetry and the acoustic sum rule, and find the modes."}, "notes": ["Its times may leave out other runs that it had begun."], "structure": {"origin_choice": 2, "cell": {"a": 6.855, "c": 5.962}, "sites": [["Yb", "4a", 0, 0.75, 0.125], ["P", "4b", 0, 0.25, 0.375], ["O", "16h", 0, 0.0751, 0.2135]], "relaxed_in": "HSE06", "starting_structure": "a measured one from the Crystallography Open Database"}, "notes_on_the_results": {"notes": ["The electrons, or their response, did not reach self-consistency."]}, "run_times": {"this_calculation": ["Our DFT code, HSE06 DFPT Γ-point phonons with their ground state, with its SCF unconverged, 2 runs (24 atoms, 16 k-points, spin-polarised): 53 s to 2.5 min each on 32 vCPUs (Intel Xeon)."]}}